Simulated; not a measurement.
{"formula": "La3Fe2Ge7", "space_group": "Cmmm", "property": "magnetic moments under pressure", "method": {"name": "r²SCAN, from cells of slightly less and more volume with the shape and atoms relaxed, at 0 K", "program": "dft", "known_error": "In our tests of r²SCAN on three strongly magnetic metals, the net moment's fall with pressure was within 12% of the measured one in two of them, but three times too small in YFe₂, and in 29 crystals whose d ln m/d ln V was 1 or more, another meta-GGA found no magnetic order in half, and typically differed by a factor of two in the rest."}, "notes": ["The remaining notes are on the crystal's structure and ground state.", "r²SCAN puts the magnetic metals Cr, Fe and Co too low in energy beside many of their compounds, so one that has been made can seem unstable, most of all where that element is among its competing phases.", "A non-collinear magnetic order, of which none was calculated, may be lower.", "r²SCAN can give a metal moments that are too large, or that the real one lacks, and can choose the wrong order."], "caution": "Some of these results are doubtful; see the notes after them.", "values": {"log_moment_slope_with_log_volume": 1.34, "hydrostatic_bulk_modulus_GPa": 82.0}, "structure": {"cell": {"a": 4.342, "b": 25.861, "c": 4.418}, "sites": [["La", "2a", 0, 0, 0], ["La", "4j", 0, 0.3162, 0.5], ["Fe", "4i", 0, 0.1273, 0], ["Ge", "2c", 0.5, 0, 0.5], ["Ge", "4i", 0, 0.2202, 0], ["Ge", "4i", 0, 0.4112, 0], ["Ge", "4j", 0, 0.0893, 0.5]], "relaxed_in": "r²SCAN", "starting_structure": "a calculated one from the Alexandria database"}, "ground_state": {"method": "r²SCAN", "program": "dft", "energy_above_hull_meV_per_atom": 62, "magnetic_order": "antiferromagnetic"}, "notes_on_the_results": {"notes": ["With 2% less and more volume (steps of 0.02 in ln V), and the shape and atoms relaxed, in the same magnetic order, the pressure changes by +1.71 and −1.57 GPa, which is a bulk modulus of 82.0 GPa. Each 1% of volume changes a by 0.33%, b by 0.33% and c by 0.34%.", "The integral of the spin density's size, which is 0.48 μB per atom, changes by −2.72% when squeezed and by +2.65% when stretched, so d ln m/d ln V is 1.34.", "Its elastic constants didn't settle whether the structure is mechanically stable, and these results are for it with its symmetry kept."]}, "run_times": {"this_property": ["r²SCAN relaxation in a fixed cell, 7 runs (24 atoms, 180 k-points, spin-polarised): from 1.9 min (3 steps) to 4.1 min (4 steps) on 16 vCPUs (Intel Xeon), summing to 19 min."]}}